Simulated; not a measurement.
{"formula": "SrNiGe3", "space_group": "I4mm", "property": "surface energy and work function", "of": {"face": "(1 0 1)", "terminations": ["half a plane of Sr, with Ge at 1.00 Å and Ni at 1.39 Å beneath it as cut", "half a plane of Sr, with Ge at 1.00 Å and Ge at 1.65 Å beneath it as cut"]}, "method": {"name": "r²SCAN on a slab", "program": "dft", "known_error": "In our r²SCAN tests, work functions were 0.2 eV too low on average and up to 0.7 (37 faces of 16 crystals), and five elements' mean surface energies within 21% of measurement; compounds' are untested."}, "notes": ["The slab has no spin, so any moment that Ni would take up at the face is left out.", "The surface stress is rough: in our test on one face of a metal, it went from 0.8 to 1.9 N/m with the mesh and the thickness.", "The cut leaves half of one plane on each side, and a face that ends in a whole plane can have very different values.", "The cut breaks 25.3 Sr–Ge (3.20 to 3.32 Å), 10.5 Sr–Ni (3.44 to 3.48 Å), 4.2 Ge–Ge (2.72 Å) and 4.2 Ni–Ge (2.40 Å) bonds per nm², for the two new faces together.", "The slab's two sides differ, so its energy and stress are their means, and any pair of numbers is in the order of the terminations.", "The slab is bare and stoichiometric. A learned potential (PET-OMat) chose its cut and starting positions, from which r²SCAN relaxed it, with its middle held. A reconstruction may have been missed, and no other thickness was tried."], "structure": {"cell": {"a": 4.364, "c": 9.976}, "sites": [["Sr", "2a", 0, 0, 0], ["Ni", "2a", 0, 0, 0.3484], ["Ge", "2a", 0, 0, 0.586], ["Ge", "4b", 0, 0.5, 0.249]], "relaxed_in": "r²SCAN", "starting_structure": "a calculated one from the Open Quantum Materials Database", "slab": {"atoms": 40, "thickness_A": 16.0, "surface_cell": {"a": 5.87, "b": 8.51, "gamma": 107.9}}}, "values": {"mean_surface_energy_J_per_m2": 0.93, "work_function_eV": [2.71, 2.67], "mean_tensile_surface_stress_averaged_over_directions_N_per_m": 1.7, "outer_atoms_move_out_from_slab_middle_A": [{"Sr": -0.14}, {"Sr": -0.22}]}, "ground_state": {"method": "r²SCAN", "program": "dft", "energy_above_hull_meV_per_atom": 0, "magnetic_order": "none"}, "notes_on_the_results": {"notes": ["Another cut of this face gives 0.99 J/m², as the mean of its two sides."]}, "run_times": {"this_property": ["The learned potential PET-OMat, first guess at the structure, which DFT may not use (5 atoms): 7 s on 4 vCPUs (Intel Xeon).", "The learned potential PET-OMat, screening and relaxations of candidate slabs, 3 runs (at most 112 atoms): from 31 s (1 face) to 1.9 min (12 faces) on 16 vCPUs (AMD EPYC), summing to 3.0 min.", "r²SCAN relaxation in a fixed cell, 5 runs (cell with vacuum): from 16 s (15 atoms, 81 k-points, 5 steps) to 2.8 min (40 atoms, 35 k-points, 5 steps) on 16 vCPUs, summing to 7.4 min.", "r²SCAN single point, 6 runs: from 33 s (10 atoms, 1,053 k-points) to 2.9 min (40 atoms, 70 k-points, cell with vacuum) on 16 vCPUs (AMD EPYC), summing to 7.7 min.", "r²SCAN single point, 4 runs: from 23 s (5 atoms, 13×13×13 k-mesh) to 76 s (5 atoms, 2,873 k-points) on 4 vCPUs (AMD EPYC), summing to 3.5 min.", "Together these used 5.1 vCPU-hours.", "These runs were for 5 cuts of its faces together."]}}